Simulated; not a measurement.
{"subject": "Diffusion of one Mo adatom on Ru(0001) with Ti in a quarter of its top layer", "series": ["Adatoms on Ru(0001) with Ti in a quarter of its top layer, in which the adatom changes", "Mo adatoms on Ru(0001), with a solute in a quarter of its top layer, in which the solute changes"], "substrate": "The cell has Ru₆₀Ti₄ and one adatom, in 10.79 × 10.79 Å at 60°, and is 21.9 Å high. It was cut from the hcp crystal (a = 2.697 Å in r²SCAN+rVV10, and r²SCAN+rVV10's c/a of 1.577), with close-packed rows along x, and its lowest 32 atoms are held. The added element's arrangement is a chosen model, p(2×2), and wasn't compared with others, such as mixed, clustered or misfitted ones. The clean slab was relaxed in each semilocal method, also from one random shake, which found nothing lower by over 0.02 eV. No other reconstruction was tried, whatever the real face does.", "method": {"r²SCAN+rVV10": "Plane-wave PAW in the DFT code, with a cutoff of 450 eV (the middle of a smooth one), 3 × 3 k-points centred on Γ, Gaussian smearing of 0.15 eV extrapolated to zero, and a dipole correction. Sites and saddles were run without spin, unless a test of each found a lower magnetic state. Each site and saddle is converged to 0.03 eV/Å on DFT's own forces, and each saddle's DFT curvature along its path is negative or nearly zero, unless a doubt says otherwise. Forces had an SCF tolerance of 1e-6 eV an atom, which is looser than the default. Each energy had the default, and the program's search for lower electronic states.", "PBEsol": "Converged in the same way at its own lattice constant (-0.2%), with a cutoff of 420 eV. Its points began at r²SCAN+rVV10's, and it had no search of its own for other sites or paths.", "RPBE": "Converged in the same way at its own lattice constant (+1.4%), with a cutoff of 420 eV. Its points began at r²SCAN+rVV10's, and it had no search of its own for other sites or paths.", "search": "The learned potential PET-MAD-S v1.6.0 and then PET-OMAD-S v1.0.0, corrected to this case's 21 r²SCAN+rVV10 points, proposed the structures. From 9 unlike places it found 2 sites and traced 1 path between sites, and 1 exchange with one surface atom, of which DFT followed the lowest if it came within about 0.6 eV of the hops. Every energy here is DFT's, but which sites a saddle joins, and the stability of each point in other directions, rest on that corrected potential. An exchange that DFT didn't follow can still end far below the adatom's lowest site.", "left_out": "The energies have no zero-point or thermal part, and no spin–orbit coupling. The cell is neutral, and the surface has no defects but those named."}, "known_errors": ["No measurement on a strained, capped, alloyed or partly covered metal was compared. Against 87 measured barriers on flat faces, mostly of metals, r²SCAN+rVV10's median error is 26% (0.08 eV), more often too high than too low, which misses our mark of 20%. Between cases that share an adatom or a substrate and differ by over 0.1 eV, it has the right order in 169 of 186 pairs, with a mean error of 47% of the mean difference. The measurements have errors too, and those of different laboratories sometimes differ severalfold. On the 67 that all three have, the median errors are 25% in r²SCAN+rVV10, 26% in PBEsol and 19% in RPBE.", "Against 26 measured adsorption energies of metal atoms, nearly all on metals, r²SCAN+rVV10's median error is 26% (0.53 eV; always guessing the measured median gives 15%), and it binds too strongly in 21. That misses our mark of 10%.", "A harder search from other starts, begun on another potential, was made for 24 random cases of this sort. It changed none of 31 barriers by over 0.03 eV, and 2 more had a value in only one of the searches. Rearranged structures are only met by chance, and it met one over 0.1 eV below the usual search's lowest in 1 of those cases. In one its lowest site was 1.6 eV (20%) higher.", "In 15 random cases on flat metals, two more layers with a finer k-mesh and more vacuum changed barriers by a mean of 0.01 eV (2% of their mean size) and at most 0.03 eV, and adsorption energies by a mean of 0.04 eV (1% or less of their mean size) and at most 0.14 eV. In 1 case the larger cell gave no barrier. In one more the two cells' lowest sites were unlike structures, 2.8 eV apart.", "In 11 random cases on flat metals, a wider cell changed barriers by a mean of 0.01 eV (3% of their mean size) and at most 0.07 eV, and adsorption energies by a mean of 0.04 eV (1% of their mean size) and at most 0.11 eV. In one more the two cells' lowest sites were unlike structures, 1.1 eV apart."], "meanings": "An adsorption energy is from the clean slab and the free atom, and is negative where the atom binds. A barrier for hopping is the highest saddle on the lowest route that was found from the adatom's lowest site to a copy of it, less that site's energy. A structure counts as rearranged, and not as a site, if an atom of the slab has left its place, or if the adatom lies over 2 Å below where it would touch the slab from above (by covalent radii).", "energies_eV": {"barrier for hopping, in the easiest direction": {"r²SCAN+rVV10": 1.605, "PBEsol": 1.575, "RPBE": 1.484}, "adsorption energy": {"r²SCAN+rVV10": -5.548, "PBEsol": -6.577, "RPBE": -5.254}}, "agreement_between_methods": ["The barrier for hopping spans 0.121 eV among these 3 methods, or 8% of their mean size.", "The adsorption energy spans 1.323 eV among these 3 methods, or 23% of their mean size.", "They agree on the sign of each energy that more than one of them gives."], "rates_per_second": {"about": "At 25, 100, 250 and 400 °C, for crossing one copy of that saddle from the site that its barrier counts from, by transition-state theory with no tunnelling or recrossing. Every method takes r²SCAN+rVV10's prefactors, which treat the adatom alone, on a held slab, as a quantum harmonic oscillator. The prefactors haven't been checked against measurements, and an error of 0.1 eV in a barrier changes a rate 49-fold at 25 °C and 5.6-fold at 400 °C.", "hopping, in the easiest direction": {"prefactor": "4.0e12, 4.0e12, 4.0e12, 4.0e12 (from vibrations of 3.8, 3.8 and 7.7 THz at the site, and 3.9 and 7.3 THz across the saddle)", "r²SCAN+rVV10": "3.0e-15, 8.4e-10, 1.4e-3, 3.8e0", "PBEsol": "9.6e-15, 2.1e-9, 2.7e-3, 6.4e0", "RPBE": "3.3e-13, 3.6e-8, 2.0e-2, 3.1e1", "fastest_over_slowest": "1.1e2, 43, 15, 8.1"}}, "routes_in_r²SCAN+rVV10": {"barrier for hopping, in the easiest direction": "Routes of this height span the whole plane. On the corrected potential one of them has 2 moves, of 3.1 and 3.1 Å, and advances by (2.7, -4.7) Å."}, "sites_and_saddles_in_r²SCAN+rVV10": {"lowest site": {"place": "an hcp hollow (above an atom of the second layer)", "nearest_neighbours_A": "3 Ru at 2.34", "height_over_the_clean_slab's_outermost_atom_A": 1.6, "most_displaced_atom_of_the_slab": "Ru, by 0.12 Å", "adatom's_Bader_charge_e": 0.38, "adatom's_Hirshfeld_moment_muB": 0.0, "change_in_the_work_function_eV": -0.56, "atoms_around_the_adatom_A": "Mo 0.00 0.00 0.00; Ru 1.42 -0.82 -1.66; Ru -1.42 -0.82 -1.66; Ru 0.00 1.65 -1.66; Ti -2.70 1.56 -1.57; Ti 2.70 1.56 -1.57; Ti 0.00 -3.12 -1.57; Ru 0.00 0.00 -3.81"}, "saddle of the hop": {"energy_over_the_lowest_site_eV": 1.605, "place": "0.3 Å from a bridge", "nearest_neighbours_A": "1 Ru at 2.19, 1 Ti at 2.46", "height_over_the_clean_slab's_outermost_atom_A": 1.66, "most_displaced_atom_of_the_slab": "Ti, by 0.18 Å", "adatom's_Bader_charge_e": 0.19, "adatom's_Hirshfeld_moment_muB": 0.0, "change_in_the_work_function_eV": -0.47, "adatom's_rough_share_of_the_motion_along_the_path": 0.92, "atoms_around_the_adatom_A": "Mo 0.00 0.00 0.00; Ru -0.48 -1.12 -1.82; Ti 1.05 1.43 -1.71; Ru -1.66 1.31 -1.67; Ru 2.25 -0.97 -1.71; Ru -3.13 -1.01 -1.80; Ru 0.91 -3.39 -1.79; Ru 0.93 -0.24 -3.89; Ru -0.44 3.67 -1.80; Ti -1.83 -3.41 -1.62"}, "other site 1": {"energy_over_the_lowest_site_eV": 0.557, "place": "an fcc hollow (above no atom of the second layer)", "nearest_neighbours_A": "3 Ru at 2.35", "height_over_the_clean_slab's_outermost_atom_A": 1.65, "most_displaced_atom_of_the_slab": "Ru, by 0.15 Å", "adatom's_Bader_charge_e": 0.39, "adatom's_Hirshfeld_moment_muB": 0.0, "change_in_the_work_function_eV": -0.56, "atoms_around_the_adatom_A": "Mo 0.00 0.00 0.00; Ru 1.43 0.83 -1.67; Ru 0.00 -1.65 -1.67; Ru -1.43 0.83 -1.67; Ti 2.67 -1.54 -1.62; Ti 0.00 3.08 -1.62; Ti -2.67 -1.54 -1.62; Ru 1.35 -0.78 -3.89; Ru -1.36 -0.78 -3.89; Ru 0.00 1.56 -3.89"}}, "clean_surface": {"work_function_eV": {"r²SCAN+rVV10": 4.91, "PBEsol": 4.88, "RPBE": 4.56}, "top_layer's_d_band_centre_from_the_Fermi_level_eV": {"r²SCAN+rVV10": {"Ru": -1.41, "Ti": 1.0}}}, "free_atom": {"moment_muB": {"r²SCAN+rVV10": 6.0, "PBEsol": 6.0, "RPBE": 6.0}}, "run_times": ["r²SCAN+rVV10 relaxation of a bulk metal in the DFT code (2 atoms): 12 s on 8 vCPUs (AMD EPYC).", "r²SCAN+rVV10 relaxation of a clean slab (64 atoms): 421 s on 16 vCPUs (AMD EPYC).", "search for sites and paths on the learned potential PET-MAD-S v1.6.0 (65 atoms): 310 s on 8 vCPUs (AMD EPYC).", "r²SCAN+rVV10 single points that steer the search in the DFT code, 6 runs (65 atoms): 352 to 997 s each on 16 vCPUs (Intel Xeon, Intel Xeon 6975P-C).", "search for sites and paths on the learned potential PET-OMAD-S v1.0.0, corrected to the DFT points so far, 2 runs (65 atoms): 175 to 184 s each on 8 vCPUs (AMD EPYC).", "r²SCAN+rVV10 points that settle a minimum, and its search for lower states, in the DFT code, 2 runs (65 atoms): 481 to 857 s each on 16 vCPUs (AMD EPYC, Intel Xeon).", "r²SCAN+rVV10 points that settle a saddle, and its search for lower states, in the DFT code (65 atoms): 755 s on 16 vCPUs (AMD EPYC).", "r²SCAN+rVV10 single point of a clean slab, with the search for lower states, in the DFT code (64 atoms): 713 s on 16 vCPUs (AMD EPYC).", "r²SCAN+rVV10 states of a free atom in the DFT code (1 atoms): 25 s on 8 vCPUs (AMD EPYC).", "r²SCAN+rVV10 single points for the adatom's vibrations in the DFT code, 2 runs (65 atoms): 156 to 331 s each on 16 vCPUs (AMD EPYC, Intel Xeon).", "PBEsol relaxation of a bulk metal in the DFT code (2 atoms): 8 s on 8 vCPUs (AMD EPYC).", "PBEsol relaxation of a clean slab, 2 runs (64 atoms): 35 to 305 s each on 16 vCPUs (AMD EPYC).", "PBEsol single point of a clean slab, with the search for lower states, in the DFT code (64 atoms): 302 s on 16 vCPUs (AMD EPYC).", "PBEsol states of a free atom in the DFT code (1 atoms): 10 s on 8 vCPUs (AMD EPYC).", "PBEsol points that settle a minimum, and its search for lower states, in the DFT code (65 atoms): 303 s on 16 vCPUs (Intel Xeon 6975P-C).", "PBEsol points that settle a saddle, and its search for lower states, in the DFT code (65 atoms): 519 s on 16 vCPUs (AMD EPYC 9755).", "RPBE relaxation of a bulk metal in the DFT code (2 atoms): 8 s on 8 vCPUs (AMD EPYC).", "RPBE relaxation of a clean slab, 2 runs (64 atoms): 36 to 313 s each on 16 vCPUs (AMD EPYC).", "RPBE single point of a clean slab, with the search for lower states, in the DFT code (64 atoms): 292 s on 16 vCPUs (AMD EPYC).", "RPBE states of a free atom in the DFT code (1 atoms): 9 s on 8 vCPUs (AMD EPYC).", "RPBE points that settle a minimum, and its search for lower states, in the DFT code (65 atoms): 413 s on 16 vCPUs (Intel Xeon).", "RPBE points that settle a saddle, and its search for lower states, in the DFT code (65 atoms): 391 s on 16 vCPUs (Intel Xeon 6975P-C)."]}